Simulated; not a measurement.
{"formula": "Mn2AlB2", "space_group": "Cmmm", "property": "surface energy and work function", "of": {"face": "(0 0 1)", "terminations": ["AlB2, with 2 Mn at 1.46 Å beneath it as cut", "2 Mn, with AlB2 at 1.46 Å beneath it as cut"]}, "method": {"name": "r²SCAN on a slab", "program": "dft", "known_error": "In our r²SCAN tests on four faces of Fe and Ni, work functions were 0.25 to 1.0 eV too low, and Fe's mean surface energy matched measurement; other magnets' are untested."}, "notes": ["The slab was started in the crystal's magnetic order, and no other was tried at the face.", "The surface stress is rough: in our test on one face of a metal, it went from 0.8 to 1.9 N/m with the mesh and the thickness.", "The moments are sizes, for each element's outermost atoms, however deep those lie. Each is within a sphere whose radius is about 0.4 of its atom's shortest bond, so a change in that bond at the face changes the value by that alone.", "The cut breaks 36.5 Mn–B (2.20 Å), 24.4 Mn–Al (2.62 Å), 12.2 Mn–Mn (2.92 Å) and 6.1 Al–Al (2.92 Å) bonds per nm², for the two new faces together.", "The slab's two sides differ, so its energy and stress are their means, and any pair of numbers is in the order of the terminations.", "The slab is bare and stoichiometric. A learned potential (PET-OMat) chose its cut and starting positions, from which r²SCAN relaxed it, with its middle held. A reconstruction may have been missed, and no other thickness was tried.", "The remaining notes are on the crystal's structure and ground state.", "r²SCAN can give a metal moments that are too large, or that the real one lacks, and can choose the wrong order."], "values": {"mean_surface_energy_J_per_m2": 2.62, "work_function_eV": [4.95, 3.83], "mean_tensile_surface_stress_averaged_over_directions_N_per_m": 1.0, "outer_atoms_move_out_from_slab_middle_A": [{"Al": 0.02, "B": 0.03}, {"Mn": 0.05}], "moment_within_spheres_of_topmost_atoms_μB": [{"Mn": 2.51}, {"Mn": 3.48}], "their_moment_within_spheres_in_the_crystal_μB": [{"Mn": 2.39}, {"Mn": 2.39}]}, "structure": {"cell": {"a": 2.965, "b": 11.079, "c": 2.921}, "sites": [["Mn", "4i", 0, 0.1442, 0], ["Al", "2c", 0.5, 0, 0.5], ["B", "4j", 0, 0.2924, 0.5]], "relaxed_in": "r²SCAN", "starting_structure": "a measured one from the Crystallography Open Database", "slab": {"atoms": 20, "thickness_A": 11.7, "surface_cell": {"a": 2.96, "b": 5.73, "gamma": 75.0}}}, "ground_state": {"method": "r²SCAN", "program": "dft", "energy_above_hull_meV_per_atom": 0, "magnetic_order": "antiferromagnetic"}, "notes_on_the_results": {"notes": ["Another cut of this face gives 2.43 J/m².", "Another cut of this face gives 2.68 J/m²."]}, "run_times": {"this_property": ["The learned potential PET-OMat, first guess at the structure, which DFT may not use (10 atoms): 8 s on 4 vCPUs (AMD EPYC).", "The learned potential PET-OMat, screening and relaxations of candidate slabs, 4 runs: from 38 s (at most 179 atoms, 1 face) to 73 s (at most 96 atoms, 12 faces) on 16 vCPUs (Intel Xeon), summing to 3.5 min.", "r²SCAN relaxation in a fixed cell, 7 runs (spin-polarised, cell with vacuum): from 2.8 min (40 atoms, 49 k-points, 5 steps) to 17 min (80 atoms, 28 k-points, 5 steps) on 16 vCPUs, summing to 54 min.", "r²SCAN single point, 13 runs (spin-polarised): from 57 s (10 atoms, 2,300 k-points) to 16 min (80 atoms, 50 k-points, cell with vacuum) on 16 vCPUs, summing to 48 min.", "Together these used 28 vCPU-hours.", "These runs were for 7 cuts of its faces together."]}}